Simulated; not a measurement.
{"formula": "SrMgGe", "space_group": "Pnma", "property": "point defect", "of": {"defect": "La on Sr's site"}, "method": {"name": "HSE06 supercell at one k-point, with the atoms held where r²SCAN left them after a search in PBEsol, and corrected for its size", "program": "VASP 6.6.1, with our DFT code for the band gap and the permittivities, and pydefect 0.10.1 for the correction", "known_error": "Twenty donors' levels were 0.13 eV from measured ones on average, but the eight deeper than 0.1 eV were 0.3 off and the worst 1.2."}, "notes": ["Only the nearest neighbours are listed, so longer bonds may be left out.", "A shallow level's depth isn't the hybrid's own, since the model takes its mass and permittivity from the study in r²SCAN.", "The remaining notes are on the crystal's structure and ground state.", "A real form can lie above another if it is made at high pressure or temperature. DFT can also misrank two forms, as r²SCAN puts rutile above anatase, and hcp Co above bcc."], "caution": "Some of these results are doubtful; see the notes after them.", "structure": {"cell": {"a": 7.842, "b": 4.605, "c": 8.567}, "sites": [["Sr", "4c", 0.0151, 0.25, 0.1834], ["Mg", "4c", 0.1413, 0.25, 0.5629], ["Ge", "4c", 0.2803, 0.25, 0.8914]], "relaxed_in": "r²SCAN", "starting_structure": "a calculated one from the Materials Project"}, "values": {"host_band_gap_eV": 0.39, "stable_charges": [1, 0], "further_charges_may_be_stable": true, "transition_levels": [{"charges": "+1/0", "above_valence_band_eV": 0.39, "below_conduction_band_eV": 0.0, "kind": "shallow donor"}]}, "ground_state": {"method": "r²SCAN", "program": "our DFT code", "energy_above_hull_meV_per_atom": 11, "magnetic_order": "none"}, "notes_on_the_results": {"notes": ["Charges from +1 to −1 were calculated, in a supercell of 48 atoms whose images lie 11.6 Å apart. There, at one mean-value k-point, away from Γ, VASP relaxed eleven defect structures with PBEsol, and then, with r²SCAN, the best at each charge that the defect held. A relaxation stops, often at its first step in the second functional, once it is predicted to gain under 4 meV more in the first or 8 meV in the second, and that gain is counted. One that runs out of steps may have up to 50 meV left. The size correction (after Kumagai and Oba) uses a static permittivity of 23 to 31 by axis, from our DFT code's perturbation theory with r²SCAN. That functional gives this crystal a direct gap of only 0.32 eV, so the permittivity is a rough one, from a coarse k-mesh that avoids the points of high symmetry.", "VASP then ran HSE06 on three of the defect's structures and on the perfect cell, with the atoms held. Those are the states that were stable in r²SCAN or might become so, with any other spin that lay lowest in PBEsol but that neither of the two could hold, and the hybrid hasn't tested any other charge. The valence-band top is the perfect cell's highest level, moved by r²SCAN's step from its k-point to the true top, and the gap of 0.4 eV is HSE06's by our DFT code.", "As the Fermi level rises through the gap, the defect's charge goes from +1 to 0. (+1/0) is shallow: no deeper state of its electron was found, and a hydrogen-like model with a calculated band mass of 0.3 free-electron masses binds it by under 0.01 eV. No negative state was found to be stable in the gap (though the crossing (+1/−1) lies only 0.18 eV inside the conduction band).", "Counting from the valence-band top, the study from r²SCAN's energies, in the same gap, has (+1/0) shallow, under 0.01 eV from the conduction-band bottom by a hydrogen-like model.", "At a charge of +1, it has 5 Ge at 3.14 to 3.27 Å, 6 Mg at 3.39 to 3.71 Å and 2 Sr at 3.92 to 3.96 Å, where Sr had 5 Ge at 3.25 to 3.33 Å, 6 Mg at 3.40 to 3.69 Å and 2 Sr at 3.90 Å.", "Where La has a partly filled d or f shell, its levels are less sure, since its structures and spins come from semilocal functionals, and a hybrid too can misplace such a shell. At a charge of −1 the extra electrons spread widely from each of the search's usual starting structures that settled in PBEsol, whose conduction band lies too low. So four distorted starting structures were relaxed again at a k-point where that band lies 0.26 eV higher. None gave a settled structure with those electrons localised in the gap. A DX centre isn't ruled out.", "The remaining notes are on the crystal's structure and ground state.", "The crystal lies 11 meV per atom above another structure of this formula, one built by analogy with a form of BaMgGe, in space group P4/nmm.", "In r²SCAN, a gap as narrow as this crystal's is often half the real one, or less."]}, "run_times": {"this_property": ["Our DFT code, r²SCAN single point (12 atoms, 45 k-points): 9 s on 4 vCPUs (AMD EPYC).", "Our DFT code, HSE06 single point with band energies (12 atoms, 54 k-points, bands at 4 k-points): 85 s on 16 vCPUs (AMD EPYC).", "Our DFT code, r²SCAN single point with band energies (12 atoms, 72 k-points, bands at 4 k-points): 10 s on 4 vCPUs (AMD EPYC).", "Our DFT code, r²SCAN DFPT permittivity and Born charges with their ground state (12 atoms, 45 k-points): 1.7 min on 16 vCPUs (AMD EPYC).", "Our DFT code, r²SCAN DFPT Γ-point phonons with their ground state (12 atoms, 45 k-points): 11 min on 16 vCPUs (AMD EPYC).", "pydefect, finite-size charge corrections, 14 runs: 2 to 3 s each on 4 vCPUs, summing to 32 s.", "Its runs, timed or not, include those on the perfect crystal, and the semilocal search for the defect's structures."]}}